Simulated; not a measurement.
{"series": "Exchange of hydroxide, oxide or water for HF, to give M(VI) with 5 × fluoride, at a net charge of −1", "what_changes": "the element M", "about": "These values are gathered from the members' own records, and the series may have further members that aren't given here. A pair of members is compared in the methods that have both. The methods disagree on it if two put it in opposite orders, each by more than any stated margin, and it's otherwise too close to tell if one is within that margin. Signs are counted likewise. A percentage is null where the mean size is within the margin. Agreement between methods doesn't show that they're right.", "quantities": [{"quantity": "log₁₀ K of exchange, with 12 outer waters", "methods_and_checks": ["Single points in def2-TZVPD and SMD water, with any CCSD(T) in a local approximation (DLPNO) and near its basis limit, on B3LYP-D4's structures and vibrations of the lowest forms that a learned potential proposed, at 25 °C. Any CCSD(T) has ωB97M-V's outer waters. All methods share their arrangements, which scatter by about 6 kJ/mol a solute, so small differences between members may be chance. We found too few measured constants of this sort to check it. As a rough guide, this is the check of our binding constants. Against 553 binding constants that were measured, or follow from measured constants, ωB97M-V's values with 12 outer waters were 2.5 powers of ten off on average (50% of their mean size), with a mean error of +1.8.", {"for": ["Cr", "W"], "about": "The local approximation can err more for a metal's oxo ions than for other species. On seven such reactions it was within 0.04 eV of canonical CCSD(T) for four, and off by 1.0, 2.2 and 2.3 powers of ten for the rest, the last being for HMnO₄'s pKa with no outer waters, which it puts at −2.0 against the canonical −4.3 (about 50% off)."}], "members": [{"member": "Cr", "note": "[CrOF₄(OH)]⁻ + HF ⇌ [CrOF₅]⁻ + H₂O. Its record lists a doubt.", "ωB97M-V": -6.1, "PBE0-D3(BJ)": -5.2, "r²SCAN-D4": -4.3}, {"member": "Te", "note": "[TeOF₄(OH)]⁻ + HF ⇌ [TeOF₅]⁻ + H₂O.", "ωB97M-V": -3.9, "PBE0-D3(BJ)": -4.8, "r²SCAN-D4": -5.1, "CCSD(T)": -4.3}, {"member": "W", "note": "[WOF₄(OH)]⁻ + HF ⇌ [WOF₅]⁻ + H₂O.", "ωB97M-V": 0.6, "PBE0-D3(BJ)": -0.6, "r²SCAN-D4": -0.5, "CCSD(T)": 0.1}]}, {"quantity": "log₁₀ K of exchange, with no outer waters", "methods_and_checks": ["Single points in def2-TZVPD and SMD water, with any CCSD(T) in a local approximation (DLPNO) and near its basis limit, on B3LYP-D4's structures and vibrations of the lowest forms that a learned potential proposed, at 25 °C. Each species' form was chosen by ωB97M-V, allowing for outer waters, and so needn't be its lowest without them, or in another method. We found too few measured constants of this sort to check it. As a rough guide, this is the check of our binding constants. Against 553 binding constants that were measured, or follow from measured constants, ωB97M-V's values with no outer waters were 9.3 powers of ten off on average (185% of their mean size), with a mean error of +9.3.", {"for": ["Cr", "Mo", "W"], "about": "The local approximation can err more for a metal's oxo ions than for other species. On seven such reactions it was within 0.04 eV of canonical CCSD(T) for four, and off by 1.0, 2.2 and 2.3 powers of ten for the rest, the last being for HMnO₄'s pKa with no outer waters, which it puts at −2.0 against the canonical −4.3 (about 50% off)."}], "members": [{"member": "Cr", "note": "[CrOF₄(OH)]⁻ + HF ⇌ [CrOF₅]⁻ + H₂O. Its record lists a doubt.", "ωB97M-V": -2.9, "PBE0-D3(BJ)": -2.5, "r²SCAN-D4": -0.8, "LC-ωPBE-D3(BJ)": -2.3}, {"member": "Mo", "note": "[MoOF₄(OH)]⁻ + HF ⇌ [MoOF₅]⁻ + H₂O.", "ωB97M-V": 2.5, "PBE0-D3(BJ)": 2.2, "r²SCAN-D4": 3.1, "LC-ωPBE-D3(BJ)": 3.1, "CCSD(T)": 1.9}, {"member": "Te", "note": "[TeOF₄(OH)]⁻ + HF ⇌ [TeOF₅]⁻ + H₂O.", "ωB97M-V": 1.1, "PBE0-D3(BJ)": 1.0, "r²SCAN-D4": 1.8, "LC-ωPBE-D3(BJ)": 1.3, "CCSD(T)": 0.7}, {"member": "W", "note": "[WOF₄(OH)]⁻ + HF ⇌ [WOF₅]⁻ + H₂O.", "ωB97M-V": 3.3, "PBE0-D3(BJ)": 3.0, "r²SCAN-D4": 3.8, "LC-ωPBE-D3(BJ)": 3.7, "CCSD(T)": 2.9}]}, {"quantity": "the product's shortest bond from the centre to that ligand, in Å", "methods_and_checks": ["B3LYP-D4 in C-PCM water, with no outer waters. Each species' form was chosen by ωB97M-V, allowing for outer waters, and so needn't be its lowest without them, or in another method."], "members": [{"member": "Cr", "note": "In [CrOF₅]⁻.", "B3LYP-D4": 1.787}, {"member": "Mo", "note": "In [MoOF₅]⁻.", "B3LYP-D4": 1.888}, {"member": "Te", "note": "In [TeOF₅]⁻.", "B3LYP-D4": 1.931}, {"member": "W", "note": "In [WOF₅]⁻.", "B3LYP-D4": 1.898}]}]}